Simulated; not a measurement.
{"formula": "Ca3Pd6In2", "space_group": "Im-3m", "property": "electric field gradients and quadrupole couplings", "method": {"name": "r²SCAN", "program": "our DFT code", "known_error": "In our tests on 74 crystals, 83 quadrupole couplings of various elements lay typically 10% from the measured ones, and within 25% four times in five, though small ones can be far off."}, "notes": ["The gradients are for atoms at rest. Vzz is the tensor's principal value of largest size. A coupling is the size of eQVzz/h, for the isotope's tabulated quadrupole moment Q (Stone, IAEA, INDC(NDS)-0833, 2021).", "Spin–orbit coupling is left out, which can move the gradients at and beside In. In our tests it moved some heavy elements' by next to nothing, and Bi's in Bi₂Se₃ by over half.", "The gradient at Pd is what is left of large parts that cancel. In our repeats of gradients over 0.3 × 10²¹ V/m² that passed our other checks, our DFT code's and VASP's sizes differed by over a quarter at 3 of 36 sites of Pd and 12 of 55 of Pt."], "caution": "Some of these results are doubtful; see the notes after them.", "structure": {"cell": {"a": 9.738}, "sites": [["Ca", "12e", 0.307, 0, 0], ["Pd", "24h", 0, 0.3342, 0.3342], ["In", "8c", 0.25, 0.25, 0.25]], "relaxed_in": "r²SCAN", "starting_structure": "a calculated one from the Alexandria database"}, "values": {"sites": {"Ca": {"Vzz_1e21_V_per_m2": 2.26, "asymmetry": 0.0, "isotope": "43Ca", "quadrupole_coupling_size_MHz": 2.23, "highest_NQR_line_MHz": 0.477}, "Pd": {"Vzz_1e21_V_per_m2": -8.95, "asymmetry": 0.93, "isotope": "105Pd", "quadrupole_coupling_size_MHz": 143, "highest_NQR_line_MHz": 38.2}, "In": {"Vzz_1e21_V_per_m2": 17.6, "asymmetry": 0.0, "Vzz_axis": "along ⟨111⟩", "isotope": "115In", "quadrupole_coupling_size_MHz": 329, "highest_NQR_line_MHz": 54.8}}}, "ground_state": {"method": "r²SCAN", "program": "our DFT code", "energy_above_hull_meV_per_atom": 19, "magnetic_order": "none"}, "notes_on_the_results": {"notes": ["Among the atoms of In, Vzz lies along 4 different directions.", "By Löwdin's projections, In's p orbital along the axis of Vzz holds 0.73 electrons, and the two across it 0.76 each on average. These counts move charge from anions to cations, so they compare only between sites with like neighbours, and to about 0.03 electron. In our tests an imbalance of under 0.2 electron followed the gradient poorly.", "At Ca and Pd, a coarser mesh of k-points may change the gradient by up to a quarter, or by 0.04 × 10²¹ V/m² where it is small.", "Where the asymmetry is near 1, Vzz's sign and axis say little."]}, "run_times": {"this_property": ["Our DFT code, r²SCAN single point with electric field gradients (22 atoms, 8×8×8 k-mesh): 18 s on 16 vCPUs (Intel Xeon).", "Our DFT code, r²SCAN single point with electric field gradients (22 atoms, 6×6×6 k-mesh): 20 s on 4 vCPUs (AMD EPYC).", "Our DFT code, r²SCAN single point (22 atoms, 6×6×6 k-mesh): 31 s on 4 vCPUs (AMD EPYC).", "Together these used 8.2 vCPU-minutes."]}}